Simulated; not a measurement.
{"material": "amorphous In₄₃Sn₂₉Al₂₈ oxide", "family": "amorphous oxide semiconductors", "design": {"base": "In", "second": "Al", "second_percent": 28, "third": "Sn", "third_percent": 29, "fourth": null, "fourth_percent": 0}, "nominal_atomic_percent": {"Al": 10.59, "In": 16.26, "O": 62.19, "Sn": 10.96}, "method": "One cell of this glass, which learned potentials quenched from the melt and DFT then relaxed. One cell's values scatter about the glass's. Springs kept the hot anions from pairing. So fast a quench leaves more disorder than a real glass has, and the composition may really crystallise or unmix. VASP then calculated the cells in r²SCAN+rVV10 at one k-point, without spin. A cell counts as relaxed if no force is over 0.15 eV/Å. A learned potential proposes how the ions follow a strain or a field, and directions in which it slides are pinned. That can leave one cell's modulus a fifth too high. The moduli are Voigt's averages, an upper bound. Neighbours are counted within 1.32 times the cation's usual distance to its three nearest anions, and their means are over the cations. The mean bond length averages each kind of bond's median. The formation energy is from the elements' crystals and molecules, whose runs had their own cutoff and k-meshes, with no correction. The electrons' responses are plain r²SCAN's. ε∞ is from our DFT code, by perturbation theory on a 3×3×3 mesh, with the cells as VASP had relaxed them. The ions' part of κ is VASP's, with Born charges from a finite field at one k-point. The spectrum is VASP's, of independent electrons on a 3×3×3 mesh, with the empty bands raised by HSE06's shift. Tauc's line is fitted where α is 30,000 to 200,000 per cm, and no gap is given where it ends well below the cells' lowest transitions. The index is at 633 nm, from our DFT code's ε∞, with that spectrum's dispersion.", "check_against_measurements": {"summary": "Against measurements on dense films and bulk glasses of oxides and oxynitrides, this method's mean error, and its root-mean-square error in a change, were: density 1% low and 5% (45 cases); Young's modulus 18% low and 21% (29 cases); index 1% high and 3% (34 cases); dielectric constant κ 3% low and 37% (76 cases); Tauc gap 13% low and 23% (31 cases, and 1 with no value). Over amorphous materials of all sorts, they were 1% high and 2% for 50 bond lengths, and 1% high and 13% for 53 coordination numbers. No formation energy or thermal conductivity was compared. Those cases had ε∞ from VASP's finite field at one k-point, so the index and κ with our DFT code's ε∞ haven't been compared with measurements.", "properties": {"density": {"bar": "met", "least_change_taken_as_resolved": "12%"}, "Young's modulus": {"bar": "missed, with an error in a change of 21% (23% among films), against a bar of 11% and 64% for predicting no change", "least_change_taken_as_resolved": "26%"}, "refractive index": {"bar": "missed, with an error in a change of 4.1% among films, against a bar of 3.5% and 19% for predicting no change", "least_change_taken_as_resolved": "7%"}, "dielectric constant κ": {"bar": "missed, with an error in a change of 37% (45% among films), against a bar of 15% and 90% for predicting no change", "least_change_taken_as_resolved": "57%"}, "mean bond length": {"bar": "missed, with an error in a change of 2.7% among films, against a bar of 2% and 22% for predicting no change", "least_change_taken_as_resolved": "4%"}, "mean coordination number": {"bar": "missed, with an error in a change of 13% (15% among films), against a bar of 10% and 69% for predicting no change", "least_change_taken_as_resolved": "17%"}}}, "atoms_in_the_cell": {"Al": 11, "In": 17, "O": 64, "Sn": 11}, "density_g_per_cm3": 6.115, "youngs_modulus_gpa": 118.99, "mean_coordination": 5.615, "mean_bond_length_angstrom": 2.058, "formation_energy_ev_per_atom": -2.152, "static_dielectric_constant": 14.918, "refractive_index": 2.06, "bulk_modulus_gpa": 112.066, "shear_modulus_gpa": 44.969, "electronic_dielectric_constant": 4.06, "hse06_gap_between_levels_at_gamma_ev": 2.533, "failures": [], "structure_from_the_learned_potential": {"cubic_cell_side_angstrom": 10.762, "positions_angstrom": {"Al": [[9.483, 3.448, 6.935], [2.301, 1.948, 4.29], [1.134, 10.187, 3.514], [9.495, 5.76, 1.049], [6.979, 1.134, 6.475], [3.446, 9.821, 6.036], [5.968, 9.712, 5.404], [1.839, 7.078, 5.467], [5.445, 1.685, 3.834], [7.098, 2.657, 8.965], [7.479, 10.312, 2.611]], "In": [[4.343, 4.575, 9.893], [1.613, 9.138, 8.443], [4.393, 5.108, 4.807], [5.653, 0.932, 0.512], [0.896, 3.323, 10.437], [1.888, 4.145, 7.299], [4.033, 1.531, 8.28], [0.232, 4.487, 3.352], [7.297, 5.877, 9.756], [7.036, 9.278, 8.618], [9.796, 8.856, 0.34], [9.435, 8.962, 6.185], [10.739, 7.625, 3.12], [4.361, 7.195, 7.441], [3.174, 3.252, 1.916], [7.663, 6.259, 6.573], [8.642, 2.653, 1.32]], "O": [[5.551, 3.288, 4.934], [1.879, 1.908, 0.885], [8.747, 10.079, 9.664], [4.311, 4.81, 2.737], [3.899, 0.914, 10.249], [5.597, 0.705, 5.381], [7.297, 1.879, 10.517], [2.523, 4.623, 0.397], [10.379, 2.169, 5.905], [3.269, 3.379, 8.613], [5.968, 0.456, 2.488], [3.192, 7.389, 1.226], [1.616, 8.535, 4.141], [9.059, 6.446, 2.627], [7.564, 10.214, 6.717], [0.123, 9.43, 2.085], [3.042, 9.123, 10.083], [9.916, 2.189, 10.527], [8.102, 8.88, 1.782], [8.72, 0.803, 2.455], [0.714, 2.094, 8.411], [8.42, 7.429, 5.014], [2.675, 8.343, 6.711], [9.301, 3.277, 3.487], [10.739, 4.679, 6.94], [0.811, 1.244, 3.437], [8.578, 7.802, 7.782], [10.431, 4.229, 1.302], [3.78, 1.781, 3.356], [4.974, 3.196, 0.663], [2.439, 2.48, 6.059], [5.989, 7.45, 8.971], [2.864, 5.722, 6.449], [10.711, 10.371, 7.505], [8.561, 2.234, 7.962], [5.505, 8.004, 2.231], [0.366, 6.713, 1.219], [2.82, 0.055, 7.529], [7.878, 1.776, 5.097], [8.987, 6.881, 10.497], [8.67, 5.198, 8.296], [7.127, 9.42, 4.11], [3.351, 6.833, 4.353], [8.298, 4.363, 5.962], [4.388, 9.345, 4.59], [5.926, 9.651, 10.453], [0.611, 6.148, 4.425], [2.007, 3.615, 3.677], [7.891, 4.674, 0.841], [0.85, 5.19, 9.318], [10.225, 10.167, 4.672], [2.194, 0.119, 5.101], [2.703, 10.067, 2.305], [6.251, 4.188, 8.995], [5.131, 9.251, 6.959], [5.589, 6.01, 0.325], [5.66, 6.149, 6.232], [6.063, 1.592, 7.948], [0.547, 7.738, 9.513], [3.525, 6.569, 9.383], [0.316, 7.531, 6.714], [0.658, 10.406, 10.122], [6.728, 2.885, 2.67], [6.734, 5.559, 3.535]], "Sn": [[7.395, 7.52, 3.204], [3.617, 8.295, 3.055], [7.454, 3.724, 4.357], [10.305, 6.396, 8.235], [9.961, 0.816, 9.131], [2.34, 10.749, 0.442], [1.143, 1.047, 6.68], [9.67, 1.302, 4.172], [6.017, 4.629, 1.777], [4.788, 7.97, 0.016], [1.853, 6.513, 10.674]]}}, "structure_relaxed_by_dft": {"cubic_cell_side_angstrom": 10.753, "positions_angstrom": {"Al": [[9.478, 3.457, 6.94], [2.313, 1.943, 4.284], [1.133, 10.18, 3.509], [9.486, 5.747, 1.044], [6.981, 1.133, 6.468], [3.436, 9.814, 6.032], [5.965, 9.704, 5.407], [1.833, 7.073, 5.467], [5.453, 1.685, 3.828], [7.097, 2.659, 8.952], [7.474, 10.301, 2.605]], "In": [[4.336, 4.571, 9.878], [1.611, 9.117, 8.435], [4.389, 5.102, 4.802], [5.646, 0.942, 0.512], [0.895, 3.314, 10.423], [1.895, 4.139, 7.285], [4.03, 1.522, 8.253], [0.246, 4.49, 3.334], [7.292, 5.873, 9.74], [7.018, 9.279, 8.612], [9.783, 8.85, 0.343], [9.434, 8.963, 6.183], [10.696, 7.629, 3.143], [4.353, 7.192, 7.438], [3.172, 3.247, 1.908], [7.663, 6.256, 6.553], [8.633, 2.649, 1.319]], "O": [[5.556, 3.29, 4.947], [1.88, 1.902, 0.88], [8.731, 10.061, 9.652], [4.309, 4.796, 2.738], [3.897, 0.911, 10.223], [5.595, 0.706, 5.376], [7.298, 1.883, 10.505], [2.526, 4.618, 0.399], [10.369, 2.177, 5.9], [3.268, 3.371, 8.603], [5.962, 0.448, 2.487], [3.182, 7.387, 1.233], [1.607, 8.53, 4.144], [9.027, 6.443, 2.608], [7.557, 10.198, 6.703], [0.111, 9.424, 2.084], [3.052, 9.113, 10.071], [9.919, 2.158, 10.539], [8.085, 8.871, 1.767], [8.709, 0.803, 2.458], [0.714, 2.093, 8.403], [8.44, 7.429, 4.993], [2.672, 8.334, 6.702], [9.296, 3.282, 3.473], [10.737, 4.68, 6.947], [0.814, 1.251, 3.436], [8.568, 7.791, 7.773], [10.419, 4.217, 1.288], [3.788, 1.779, 3.347], [4.978, 3.191, 0.653], [2.445, 2.473, 6.054], [5.981, 7.447, 8.96], [2.87, 5.729, 6.453], [10.688, 10.362, 7.494], [8.562, 2.234, 7.956], [5.499, 7.97, 2.244], [0.372, 6.687, 1.26], [2.798, 0.05, 7.523], [7.874, 1.777, 5.09], [8.988, 6.872, 10.485], [8.669, 5.177, 8.297], [7.117, 9.408, 4.107], [3.338, 6.816, 4.345], [8.295, 4.363, 5.957], [4.385, 9.329, 4.595], [5.921, 9.643, 10.457], [0.6, 6.143, 4.432], [2.015, 3.616, 3.682], [7.886, 4.668, 0.835], [0.833, 5.188, 9.334], [10.217, 10.168, 4.665], [2.192, 0.121, 5.092], [2.701, 10.057, 2.299], [6.239, 4.188, 8.958], [5.122, 9.261, 6.966], [5.588, 6.01, 0.322], [5.661, 6.195, 6.188], [6.071, 1.576, 7.946], [0.544, 7.734, 9.527], [3.51, 6.566, 9.379], [0.327, 7.532, 6.728], [0.662, 10.396, 10.105], [6.715, 2.876, 2.669], [6.735, 5.551, 3.533]], "Sn": [[7.378, 7.517, 3.194], [3.601, 8.285, 3.057], [7.451, 3.726, 4.349], [10.294, 6.392, 8.24], [9.952, 0.807, 9.128], [2.344, 10.739, 0.434], [1.132, 1.046, 6.671], [9.664, 1.312, 4.164], [6.009, 4.626, 1.771], [4.78, 7.964, 0.018], [1.844, 6.503, 10.686]]}}, "run_times": ["r²SCAN response to a field in our DFT code, 4 runs (98 to 103 atoms): 26 to 32 s each on one H100."]}